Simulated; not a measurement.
{"formula": "SrYS2", "space_group": "R-3m", "property": "orbital make-up of the electronic states", "method": {"name": "r²SCAN, with Löwdin's projections of the states", "program": "our DFT code", "known_error": "In our tests on 61 crystals, our DFT code and VASP agreed within 0.05 eV on a centre and 1 point on a share nine times in ten, but another choice of orbitals often changes a share by 10 to 60% of itself, and typically moves a centre by 0.1 eV, or by 0.3 for an early metal's d and 0.7 for a metal's p."}, "notes": ["Our DFT code projects the states on free atoms' orbitals, made orthogonal by Löwdin's method, and our own script averages over energy, so counts and shares are approximate.", "A shell's centre is the mean energy of the middle 80% of its filled states, over all its element's atoms, and its marks are the means around their 10% and 90% points. Its count includes its share of the bonds, so a formally empty shell has one too.", "Energies are from the Fermi level, and states are counted down to −17 eV. A shell may have gaps between its marks, so its centre is a mean and needn't be a level. Weight in a distant band can pull a mark far out, and the centre too.", "Densities of states are of both spins, and are converged to about 5%, except beside narrow peaks and in dips. Those at the Fermi level are averaged over about 0.1 eV, so beside a steep edge they take in its tail.", "The rest of the states lies in shells that aren't named, such as most elements' outer s, or in no orbital, as between the atoms. Most metals' empty p shells aren't projected on, so their neighbours' counts and shares take in part of that weight.", "The empty d shell of Sr is projected on for the shares, and not for the counts.", "The d shells of Sr and Y are wide enough to take in part of the neighbours' states, so their weight in the filled states and at the Fermi level can be too high."], "structure": {"cell": {"a": 4.032, "c": 20.263}, "sites": [["Sr", "3a", 0, 0, 0], ["Y", "3b", 0, 0, 0.5], ["S", "6c", 0, 0, 0.2432]], "relaxed_in": "r²SCAN", "starting_structure": "a calculated one from the Alexandria database"}, "values": {"filled_shells": {"Y 4d": {"electrons_per_atom": 2.1, "centre_eV": null, "lower_mark_eV": null, "upper_mark_eV": -0.2}, "S 3p": {"electrons_per_atom": 5.0, "centre_eV": -4.99, "lower_mark_eV": -6.0, "upper_mark_eV": -4.2}}, "states_at_the_fermi_level_per_eV_per_atom": 0.35, "mean_states_per_eV_per_atom_in_ranges_from_the_fermi_level": {"−1.5 to 0 eV": 0.17, "−0.3 to 0 eV": 0.33, "0 to 0.3 eV": 0.36, "0 to 1.5 eV": 0.47}, "shares_at_the_fermi_level_percent": {"Y 4d": 61, "Sr 4d": 24, "S 3p": 8, "the rest": 7}, "states_at_the_fermi_level_per_eV_per_atom_of_its_element": {"Sr 4d": 0.34, "Y 4d": 0.86, "S 3p": 0.058}}, "ground_state": {"method": "r²SCAN", "program": "our DFT code", "energy_above_hull_meV_per_atom": 29, "magnetic_order": "none"}, "notes_on_the_results": {"notes": ["Part of Y 4d lies far down, among the s bands, which pull its lower mark down to −11.7 eV, and can pull its centre too, which comes out at −4.27 eV, so neither is given as a value.", "Within 1.5 eV of the Fermi level the density of states, per eV and atom and averaged over about 0.1 eV, is highest (0.56) at +1.45 eV. Unaveraged, it is under 0.002, as in a gap or a very light band, from about −3.58 to −1.38 eV."]}, "run_times": {"this_property": ["Our DFT code, r²SCAN single point with density of states, 2 runs (4 atoms, 10×10×10 k-mesh, 19×19×19 k-mesh for the density of states): 10 to 13 s each on 16 vCPUs (AMD EPYC).", "Of these, the runs added for the analysis of the shells (methods run: r²SCAN) used 3.5 vCPU-minutes.", "Of these, the runs added for the analysis of the Fermi level (methods run: r²SCAN) used 2.7 vCPU-minutes.", "A calculation may also rest on runs that weren't added for it."]}}